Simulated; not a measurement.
{"formula": "K2MoOCl5", "space_group": "Pnma", "property": "magnetic ground state among collinear orders", "method": {"name": "r²SCAN+rVV10", "program": "dft", "known_error": "On insulators without a U in our tests, it told rightly whether a magnet has a net moment or is an antiferromagnet in 124 of 135, missed measured ordered moments by 0.4 μB on average, and gave an order to 9 of 22 that really have none."}, "notes": ["The moments are spins alone, and a site's is that within a sphere whose radius is about 0.4 of its atom's shortest bond. That holds only a third to three quarters of a 4d or 5d ion's spin.", "Without a U, the gap in r²SCAN+rVV10 of a compound with moments on an open d shell can be several times too narrow."], "caution": "Some of these results are doubtful; see the notes after them.", "structure": {"cell": {"a": 13.176, "b": 9.79, "c": 6.764}, "sites": [["K", "8d", 0.143, 0.0017, 0.1768], ["Mo", "4c", 0.4052, 0.25, 0.1742], ["O", "4c", 0.5031, 0.25, 0.019], ["Cl", "4c", 0.249, 0.25, 0.4104], ["Cl", "4c", 0.2751, 0.25, 0.926], ["Cl", "4c", 0.5002, 0.25, 0.4786], ["Cl", "8d", 0.1071, 0.5058, 0.6948]], "relaxed_in": "r²SCAN+rVV10", "starting_structure": "a measured one from the Crystallography Open Database"}, "values": {"magnetic_order": "antiferromagnetic", "kind_of_order_is_decided_in_this_method": true, "net_moment_μB_per_formula_unit": 0.0, "site_moments_μB": {"Mo": [0.38, -0.38], "O": [0.08, -0.08]}, "list_of_orders": [{"order": "the ground state's order (spins opposed in all of the Mo–Mo pairs at 5.98 Å, all at 6.67 Å and none at 6.76 Å)", "energy_meV_per_magnetic_atom": -3.0}, {"order": "spins opposed in none of the Mo–Mo pairs at 5.98 Å, half at 6.67 Å and all at 6.76 Å", "energy_meV_per_magnetic_atom": -2.9}, {"order": "spins opposed in all of the Mo–Mo pairs at 5.98 Å, none at 6.67 Å and none at 6.76 Å", "energy_meV_per_magnetic_atom": -2.9}, {"order": "spins opposed in half of the Mo–Mo pairs at 5.98 Å, all at 6.67 Å and none at 6.76 Å", "energy_meV_per_magnetic_atom": -1.5}, {"order": "parallel spins", "energy_meV_per_magnetic_atom": 0}]}, "ground_state": {"method": "r²SCAN+rVV10", "program": "dft", "energy_above_hull_meV_per_atom": 0}, "notes_on_the_results": {"notes": ["By their coarse meshes of k-points, the list's energies can be several meV off.", "Spins are opposed in all of the Mo–Mo pairs at 5.98 Å and in all at 6.67 Å. The spins form (100) layers 2.5 to 4.1 Å apart, two up and two down.", "This is the lowest state found from 13 collinear starts. The list's distances and energies, per Mo, are from rougher runs with fewer k-points, on the structure relaxed from parallel spins. With the full k-points, and relaxed only where that promised a gain, this state lies 3.0 meV per Mo below parallel spins. The list leaves out further states, from −1.5 up."]}}